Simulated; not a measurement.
{"formula": "BaAu2SnSe4", "space_group": "C222_1", "property": "large polarons", "method": {"name": "r²SCAN+rVV10, by Fröhlich's model and Feynman's solution of it, from the band masses, the Born charges and the vibrations at Γ, with the response to a field in r²SCAN", "program": "dft", "known_error": "In our tests on six simple semiconductors and halides, the electrons' coupling lay within 20% of the value that follows from measurements in five (listed by Devreese, arXiv:cond-mat/0004497) and was half of it in CuCl (whose measured phonon we took from memory), and holes, edges of d or f bands and compounds of Pb, Bi or Po weren't tested."}, "notes": ["Spin–orbit coupling is left out. Where an edge is made of the levels of Au or Sn or Se, other than s levels, it can change that carrier's mass severalfold, and the other values change with the mass.", "Masses are in electron masses, at the polar phonons' energy from each band edge, and α is the Fröhlich coupling. The model leaves out short-range forces, which can trap a carrier whatever its α.", "Here k is in the reciprocal vectors of the cell that is given."], "caution": "Some of these results are doubtful; see the notes after them.", "structure": {"cell": {"a": 6.977, "b": 11.392, "c": 11.334}, "sites": [["Ba", "4b", 0, 0.2214, 0.25], ["Au", "8c", 0.012, 0.0907, 0.5936], ["Sn", "4a", 0.4893, 0, 0], ["Se", "8c", 0.2081, 0.3185, 0.9999], ["Se", "8c", 0.2221, 0.4871, 0.3144]], "relaxed_in": "r²SCAN+rVV10", "starting_structure": "a guess, made by putting other elements into another crystal's structure, and relaxing or resizing it with learned potentials"}, "values": {"electron_frohlich_coupling": null, "electron_polaron_binding_meV": null, "electron_polaron_mass_m_e": null, "hole_frohlich_coupling": null, "hole_polaron_binding_meV": null, "hole_polaron_mass_m_e": null, "mean_longitudinal_polar_phonon_meV": null}, "ground_state": {"method": "r²SCAN+rVV10", "program": "dft", "energy_above_hull_meV_per_atom": 0, "magnetic_order": "none"}, "notes_on_the_results": {"notes": ["A polar vibration is so soft that the coupling depends on small errors in the forces. The lowest polar one lies at 23 cm⁻¹, and its kinetic energy is 61% Au and 29% Se. Adding (2.5 meV)² to the square of each vibration's energy changes the coupling by more than our limit of 8%.", "ε∞ is 8.11 and ε₀ is 13.1, and 1/ε∞ − 1/ε₀, as a mean over directions, is 0.0475. The longitudinal polar modes that screen most lie between 4 and 29 meV. One mean stands for them only roughly. Of all this, only ε∞ counts as a value.", "Electrons, at Γ: the conductivity mass is 0.38, and α uses ⟨√m⟩² = 0.39. Summed over the polar modes, α is 1.06, and with a mean phonon of 12 meV the length √(ħ/2mω) is 28.4 Å. The polaron is bound by 13.1 meV, and its mass is 0.46. None of these numbers for the electrons counts as a value, since they rest on that soft vibration, and since in r²SCAN+rVV10 another valley at the zone-boundary point k = (0, 1, 0), or a flat stretch of the band, lies within 0.05 eV of their edge, and the model leaves that out.", "Holes, at the zone-boundary point k = (0, 1, 0): the conductivity mass is 0.41, and α uses ⟨√m⟩² = 0.44. Summed over the polar modes, α is 1.10, and with a mean phonon of 12 meV the length √(ħ/2mω) is 26.6 Å. The polaron is bound by 13.7 meV, and its mass is 0.51. With the band's anisotropy, the coupling is taken to add to the polaron's mass as α = 1.21 would in a round band. By direction and band, the masses run from about 0.30 to 0.91 or more, so one mass stands for them only roughly. None of these numbers for the holes counts as a value, since they rest on that soft vibration.", "With so narrow a calculated gap, ε∞ and a light band's mass can be far off, and the polarons' values with them.", "The remaining notes are on the crystal's structure and ground state.", "Learned potentials relaxed some other structures of this formula and put them higher, and DFT didn't calculate them, so one may still be lower.", "At its size, the gap in r²SCAN+rVV10 is typically 20 to 40% too narrow, by our tests, and can be under half the real one."]}, "run_times": {"this_property": ["r²SCAN+rVV10 finite-difference Γ-point phonons with their ground state (16 atoms, 48 k-points): 6.8 min on 16 vCPUs (Intel Xeon).", "r²SCAN DFPT permittivity and Born charges with their ground state (16 atoms, 48 k-points, further k-points of its own for the field's response): 3.2 min on 16 vCPUs (Intel Xeon).", "r²SCAN+rVV10 single point with band energies, 5 runs (16 atoms, 48 k-points): from 18 s (bands at 12 k-points) to 47 s (bands at 56 k-points) on 16 vCPUs (Intel Xeon), summing to 3.1 min.", "Together these used 3.5 vCPU-hours."]}}